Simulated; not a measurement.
{"material": "amorphous SiO₂/largely crystalline HfO₂ with an oxide layer of 75% Li and 25% V", "family": "dipole layers between amorphous silica and largely crystalline hafnia", "design": {"dopant": "V", "codopant": "Li", "share": 75}, "added_cations_1e14_per_cm2": {"Li": 5.44, "V": 1.81}, "method": "Learned potentials made this structure. NEP89 quenched the two films, and PET-MAD relaxed them, and then, with every mass set to 25 u, melted the middle of the stack at 5000 K, held it at 3200 K for 4.5 ps, cooled it to 1400 K in 9 ps and then to 100 K, and relaxed it. r²SCAN at 500 eV (PAW, Γ point, dipole correction) then relaxed it for up to 12 steps, towards 0.12 eV/Å. Atoms tagged 0 stayed where the potentials put them, and those tagged 2 moved as one body. The undoped stacks' and crystalline oxides' values were calculated beforehand in the DFT code, with the same PAW files. A threshold shift is the vacuum step of a blank, which is the same stack with a layer of HfO₂, less this stack's.", "check_against_measurements": "This method missed its check: for six elements, differences between mean shifts were 0.32 V off, where 0.25 was allowed and predicting no change gives 0.44. That supports a large change's direction, and not its size. The other quantities are unchecked. No measured shift was compared for Li. No measured shift was compared for V.", "limits": "There is no silicon channel, gate metal or fixed charge, and the layer was put at the interface by hand. The potentials have no explicit long-range electrostatics. PET-MAD's energies favour large dipoles more than r²SCAN's do, so it probably exaggerates differences between layers. The slab's free faces can set its gap. The melt's height is fixed by an assumed volume for each oxide, which the added thickness mostly repeats.", "note": "This is one small glass. Its step scatters from glass to glass by 0.6 to 1.2 V, depending on the layer, so only the mean of many is a prediction. A state's shares are as the DFT code divides it among the atoms, and another division would give other shares.", "zero_of_the_shifts": "The blank only adds HfO₂ to HfO₂, which should shift nothing, yet its vacuum step lies 0.26 ± 0.05 V from that of the stack with no layer, for an unknown cause. So the zero of these shifts is unsure by about that much, and those from the blank were mostly more negative than the measured ones.", "threshold_shift_of_all_cells_V": {"mean": -0.813, "standard_error": 0.087, "cells": 126, "mean_from_the_stack_with_no_layer": -0.547}, "r2SCAN": {"vacuum_step_hafnia_less_silica_eV": -0.175, "slab_gap_eV": 2.323, "highest_filled_state_shares": {"Si": 0.0, "O": 0.94, "Hf": 0.06, "Li": 0.0, "V": 0.0}, "lowest_empty_state_shares": {"Si": 0.0, "O": 0.24, "Hf": 0.03, "Li": 0.01, "V": 0.72}, "threshold_shift_V": -0.446, "largest_force_left_eV_per_angstrom": 0.091, "dopants": {"Li": {"effective_coordination_number": 2.73, "oxygen_bond_angstrom": 1.948, "share_of_its_oxygens_on_Si": 0.64, "share_of_its_oxygens_on_Hf": 0.57}, "V": {"effective_coordination_number": 3.95, "oxygen_bond_angstrom": 1.739, "share_of_its_oxygens_on_Si": 0.12, "share_of_its_oxygens_on_Hf": 0.75}}, "Si_O_Si_bridges": 41, "oxygens_on_one_Si": 14, "O_O_bonds": 0}, "structure_from_the_learned_potentials": {"cell_angstrom": [10.5, 10.5, 28.0], "elements": "Si O O Si Si O O O O Si O O O Si O Si O Si O O O O Si O Si Si Si Si O O Si O O O Si Si Si Si O O O O Si O O O Si O O O O O O O O Si O O O O O O O O O Si O Si O Si O Si O O O Hf O O Hf O Hf Hf Hf O O Hf Hf O Hf O O O Hf O Hf O O O O O Hf Hf O O Hf O Hf O O O O O O Hf Hf O O Hf O O O O O Hf O Hf O O O Hf O Hf O O O Hf Hf O O Hf O O O O Li Li O O Li O V Li Li V O O O Li O O", "tags": "0111101011101010110111000111001100110100100001010011111111011110001000012122112121212112222112111121222122111121111221221211222222122112121121211111111111111111", "positions_angstrom": [[6.169, 8.598, 8.401], [8.526, 9.619, 11.914], [9.766, 3.201, 9.468], [9.607, 10.113, 10.866], [3.714, 3.612, 10.526], [3.147, 6.063, 6.641], [2.559, 8.993, 13.119], [7.966, 6.501, 5.898], [5.5, 7.986, 9.749], [7.907, 1.004, 14.51], [2.996, 2.816, 9.292], [3.481, 0.656, 8.061], [3.656, 2.956, 11.986], [1.668, 5.991, 7.332], [7.934, 7.535, 13.612], [1.436, 3.488, 6.032], [8.989, 0.811, 15.672], [0.409, 7.792, 15.47], [7.749, 8.847, 8.592], [10.246, 3.252, 12.004], [5.33, 0.961, 10.066], [0.543, 7.316, 13.864], [9.06, 3.06, 6.378], [9.16, 4.525, 7.022], [2.323, 1.757, 8.249], [9.623, 4.117, 10.777], [2.012, 7.465, 13.08], [1.626, 6.026, 10.335], [2.502, 4.258, 5.019], [5.231, 5.897, 5.241], [8.804, 7.867, 9.315], [5.308, 3.978, 10.223], [0.892, 1.212, 8.77], [1.892, 6.64, 8.811], [7.528, 8.924, 13.006], [6.406, 4.498, 11.343], [6.396, 6.218, 6.385], [6.393, 7.448, 11.002], [6.425, 4.864, 7.322], [9.197, 1.808, 7.411], [5.955, 6.04, 11.604], [5.918, 7.503, 7.241], [6.14, 3.351, 6.746], [2.119, 2.193, 6.696], [5.834, 2.175, 7.815], [4.424, 0.37, 13.108], [3.899, 4.96, 5.669], [6.19, 8.688, 12.044], [10.445, 3.09, 5.438], [4.702, 3.563, 5.996], [0.168, 0.56, 11.644], [1.93, 8.294, 15.83], [0.095, 5.415, 10.551], [8.018, 4.42, 10.924], [3.009, 6.442, 13.882], [3.614, 9.83, 14.073], [3.623, 2.899, 14.7], [8.931, 0.718, 9.805], [7.493, 2.953, 5.863], [1.767, 7.138, 11.508], [7.948, 7.223, 10.539], [10.001, 8.81, 9.945], [7.247, 10.044, 14.129], [9.209, 6.753, 8.229], [0.376, 6.528, 6.411], [5.028, 0.92, 8.48], [9.568, 8.632, 15.646], [9.854, 1.72, 8.894], [5.696, 10.062, 7.98], [9.309, 6.097, 6.781], [1.32, 4.409, 7.392], [10.25, 1.768, 12.71], [7.33, 10.132, 21.163], [4.055, 8.581, 17.248], [2.077, 2.396, 22.929], [5.581, 3.768, 21.453], [9.136, 4.807, 14.897], [1.302, 1.299, 17.197], [3.832, 6.351, 22.556], [2.365, 8.961, 19.202], [2.08, 3.766, 21.456], [4.962, 2.287, 13.457], [9.08, 9.018, 21.456], [9.276, 1.057, 18.605], [5.583, 5.206, 22.98], [7.324, 2.298, 18.799], [0.187, 7.451, 18.856], [7.329, 7.606, 20.972], [0.332, 6.353, 22.556], [0.328, 7.605, 20.972], [9.08, 7.647, 22.929], [5.611, 8.705, 19.376], [2.235, 9.836, 17.301], [5.582, 10.456, 22.979], [1.926, 2.107, 15.417], [3.792, 0.657, 17.744], [9.047, 6.364, 18.571], [8.932, 8.822, 19.34], [2.078, 7.646, 22.931], [2.103, 3.107, 19.29], [2.08, 9.017, 21.457], [7.332, 6.353, 22.555], [3.825, 7.605, 20.973], [5.565, 5.686, 15.781], [0.331, 1.103, 22.554], [0.33, 10.13, 21.166], [0.189, 2.467, 18.78], [5.651, 1.061, 19.324], [1.329, 4.144, 14.99], [1.841, 6.425, 19.092], [0.327, 2.354, 20.97], [0.808, 1.707, 13.893], [2.813, 0.213, 15.222], [7.414, 7.411, 18.886], [5.559, 10.083, 17.935], [9.08, 10.456, 22.979], [3.824, 2.354, 20.97], [3.958, 7.071, 15.631], [0.332, 4.882, 21.166], [2.081, 10.455, 22.98], [6.906, 3.834, 17.228], [5.578, 2.398, 22.925], [0.31, 6.443, 16.437], [3.637, 7.259, 18.861], [2.083, 5.205, 22.981], [3.831, 1.104, 22.554], [9.078, 2.398, 22.925], [3.831, 4.881, 21.166], [5.578, 7.647, 22.927], [9.081, 3.768, 21.454], [6.64, 2.001, 14.696], [7.331, 1.104, 22.552], [3.83, 10.13, 21.166], [9.009, 3.465, 19.372], [3.54, 6.04, 17.237], [5.58, 9.018, 21.455], [3.997, 2.356, 18.888], [7.326, 2.357, 20.969], [7.258, 8.669, 17.248], [8.924, 10.044, 17.257], [9.082, 5.206, 22.979], [0.327, 9.196, 17.72], [7.332, 4.883, 21.164], [4.623, 8.762, 14.725], [7.332, 3.86, 15.265], [9.234, 6.32, 13.554], [2.797, 4.966, 10.622], [4.248, 3.564, 17.256], [2.79, 4.451, 13.7], [5.723, 6.165, 18.537], [5.458, 4.806, 17.318], [7.795, 7.936, 15.453], [4.902, 10.176, 11.358], [10.491, 4.76, 15.874], [10.367, 3.641, 17.112], [7.107, 0.739, 17.4], [5.622, 3.559, 19.367], [7.1, 1.329, 10.135], [6.248, 3.643, 12.675], [8.722, 1.549, 13.182]]}, "structure_after_r2SCAN": {"cell_angstrom": [10.5, 10.5, 28.0], "elements": "Si O O Si Si O O O O Si O O O Si O Si O Si O O O O Si O Si Si Si Si O O Si O O O Si Si Si Si O O O O Si O O O Si O O O O O O O O Si O O O O O O O O O Si O Si O Si O Si O O O Hf O O Hf O Hf Hf Hf O O Hf Hf O Hf O O O Hf O Hf O O O O O Hf Hf O O Hf O Hf O O O O O O Hf Hf O O Hf O O O O O Hf O Hf O O O Hf O Hf O O O Hf Hf O O Hf O O O O Li Li O O Li O V Li Li V O O O Li O O", "tags": "0111101011101010110111000111001100110100100001010011111111011110001000012122112121212112222112111121222122111121111221221211222222122112121121211111111111111111", "positions_angstrom": [[6.169, 8.598, 8.401], [8.515, 9.623, 11.904], [9.78, 3.208, 9.445], [9.597, 10.126, 10.866], [3.713, 3.636, 10.498], [3.147, 6.063, 6.641], [2.562, 9.044, 13.081], [7.966, 6.501, 5.898], [5.51, 7.977, 9.744], [7.896, 1.059, 14.483], [2.996, 2.841, 9.259], [3.481, 0.656, 8.061], [3.67, 2.952, 11.94], [1.668, 5.991, 7.332], [7.904, 7.567, 13.627], [1.436, 3.488, 6.032], [8.969, 0.888, 15.653], [0.391, 7.873, 15.445], [7.749, 8.847, 8.592], [10.232, 3.272, 11.973], [5.33, 0.972, 10.062], [0.526, 7.394, 13.838], [9.06, 3.06, 6.378], [9.16, 4.525, 7.022], [2.323, 1.757, 8.249], [9.619, 4.135, 10.746], [2.002, 7.518, 13.071], [1.623, 6.04, 10.338], [2.502, 4.258, 5.019], [5.231, 5.897, 5.241], [8.809, 7.874, 9.316], [5.297, 4.022, 10.167], [0.892, 1.212, 8.77], [1.892, 6.64, 8.811], [7.511, 8.955, 13.012], [6.405, 4.511, 11.293], [6.396, 6.218, 6.385], [6.402, 7.457, 11.007], [6.425, 4.864, 7.322], [9.197, 1.808, 7.411], [5.961, 6.047, 11.601], [5.918, 7.503, 7.241], [6.14, 3.351, 6.746], [2.119, 2.193, 6.696], [5.834, 2.175, 7.815], [4.431, 0.41, 13.073], [3.899, 4.96, 5.669], [6.184, 8.703, 12.036], [10.445, 3.09, 5.438], [4.702, 3.563, 5.996], [0.162, 0.576, 11.631], [1.906, 8.377, 15.8], [0.09, 5.433, 10.528], [8.01, 4.436, 10.852], [2.996, 6.502, 13.882], [3.613, 9.881, 14.044], [3.632, 2.972, 14.664], [8.919, 0.731, 9.804], [7.493, 2.953, 5.863], [1.764, 7.154, 11.504], [7.956, 7.23, 10.54], [10.0, 8.829, 9.937], [7.236, 10.098, 14.11], [9.209, 6.753, 8.229], [0.376, 6.528, 6.411], [5.028, 0.92, 8.48], [9.547, 8.71, 15.624], [9.854, 1.72, 8.894], [5.696, 10.062, 7.98], [9.309, 6.097, 6.781], [1.32, 4.409, 7.392], [10.248, 1.795, 12.691], [7.302, 10.199, 21.143], [4.037, 8.65, 17.222], [2.049, 2.463, 22.908], [5.553, 3.835, 21.433], [9.135, 4.864, 14.849], [1.284, 1.377, 17.16], [3.804, 6.418, 22.536], [2.347, 9.043, 19.18], [2.052, 3.833, 21.435], [4.951, 2.32, 13.43], [9.052, 9.085, 21.436], [9.27, 1.131, 18.575], [5.555, 5.273, 22.959], [7.306, 2.372, 18.781], [0.16, 7.536, 18.84], [7.301, 7.673, 20.952], [0.304, 6.42, 22.536], [0.3, 7.672, 20.951], [9.052, 7.714, 22.909], [5.58, 8.774, 19.354], [2.214, 9.907, 17.274], [5.554, 10.523, 22.958], [1.938, 2.166, 15.39], [3.766, 0.738, 17.716], [9.024, 6.448, 18.55], [8.902, 8.9, 19.312], [2.05, 7.713, 22.911], [2.079, 3.182, 19.261], [2.052, 9.084, 21.437], [7.304, 6.42, 22.535], [3.797, 7.672, 20.952], [5.569, 5.754, 15.77], [0.303, 1.17, 22.533], [0.302, 10.197, 21.145], [0.162, 2.543, 18.759], [5.621, 1.137, 19.303], [1.318, 4.184, 15.008], [1.815, 6.518, 19.062], [0.299, 2.421, 20.949], [0.813, 1.755, 13.865], [2.818, 0.276, 15.182], [7.39, 7.485, 18.87], [5.533, 10.163, 17.922], [9.052, 10.523, 22.959], [3.796, 2.421, 20.95], [3.974, 7.135, 15.623], [0.304, 4.949, 21.146], [2.053, 10.522, 22.96], [6.89, 3.894, 17.199], [5.55, 2.464, 22.904], [0.279, 6.513, 16.396], [3.611, 7.334, 18.843], [2.055, 5.272, 22.961], [3.803, 1.17, 22.534], [9.05, 2.464, 22.905], [3.803, 4.948, 21.146], [5.55, 7.714, 22.907], [9.053, 3.835, 21.433], [6.631, 2.055, 14.669], [7.303, 1.171, 22.532], [3.802, 10.197, 21.146], [8.979, 3.534, 19.346], [3.521, 6.12, 17.214], [5.552, 9.085, 21.435], [3.966, 2.427, 18.865], [7.298, 2.424, 20.949], [7.234, 8.734, 17.227], [8.899, 10.108, 17.241], [9.054, 5.273, 22.959], [0.312, 9.277, 17.698], [7.304, 4.95, 21.143], [4.624, 8.822, 14.7], [7.344, 3.926, 15.259], [9.231, 6.375, 13.54], [2.789, 4.978, 10.618], [4.217, 3.644, 17.231], [2.794, 4.534, 13.742], [5.712, 6.229, 18.515], [5.445, 4.865, 17.309], [7.777, 7.986, 15.467], [4.877, 10.182, 11.351], [10.468, 4.829, 15.856], [10.294, 3.736, 17.102], [7.094, 0.809, 17.394], [5.59, 3.634, 19.334], [7.092, 1.388, 10.195], [6.261, 3.624, 12.6], [8.714, 1.575, 13.145]]}, "run_times": ["melt and quench of 2 cells with the learned potential PET-MAD, 64 runs (160 atoms): 2,052 to 5,844 s each on 4 vCPUs (AMD EPYC, Intel Xeon).", "r²SCAN relaxation, 127 runs (160 atoms): 99 to 671 s each on 16 vCPUs (AMD EPYC, Intel Xeon).", "HSE06 single point, 4 runs (160 atoms): 463 to 882 s each on 16 vCPUs (AMD EPYC, Intel Xeon)."]}